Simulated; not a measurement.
{"formula": "LuGaSe2", "space_group": "R-3m", "property": "relaxed structure and formation energy", "method": {"name": "r²SCAN+rVV10", "program": "dft"}, "notes": ["A learned potential took the relaxation's first steps, and DFT finished it. No distortion of lower symmetry was looked for, except any that an order of spins or orbitals brings, so the crystal may be unstable against one.", "The hull is built from a list of measured and predicted phases of these elements, in the same method. Most of those were relaxed by a learned potential and then loosely by DFT, which in a few left the potential's cell as it was.", "The formation energy is relative to hcp Lu (ferromagnetic in r²SCAN+rVV10, unlike the real metal; the moments lower that metal by about 25 meV per Lu atom), α-Ga and trigonal Se.", "Our list of phases has no other structure of this formula, so none was compared."], "caution": "Some of these results are doubtful; see the notes after them.", "structure": {"cell": {"a": 4.003, "c": 21.603}, "sites": [["Lu", "3a", 0, 0, 0], ["Ga", "3b", 0, 0, 0.5], ["Se", "6c", 0, 0, 0.2597]], "relaxed_in": "r²SCAN+rVV10", "before_relaxation": {"source": "a calculated one from the Alexandria database", "space_group": "R-3m", "cell": {"a": 4.049, "c": 21.844}, "sites": [["Lu", "3a", 0, 0, 0], ["Ga", "3b", 0, 0, 0.5], ["Se", "6c", 0, 0, 0.2603]]}}, "values": {"formation_energy_eV_per_atom": -1.345, "energy_above_hull_meV_per_atom": 134, "cohesive_energy_eV_per_atom": 4.6, "band_gap_eV": 0.58, "gap_is_direct": false, "least_direct_gap_eV": 1.56, "density_g_per_cm3": 6.69, "volume_Å3_per_atom": 24.98, "magnetic_order": "none", "dimensions_of_bonding": 3, "is_polar": false, "nearest_neighbours_Å": {"Lu–Se": 2.81, "Ga–Se": 3.06}, "neighbours": {"Lu": "6 Se at 2.81 Å [LuSe₆ octahedron]", "Ga": "6 Se at 3.06 Å [GaSe₆ octahedron, angles 82 to 98°]", "Se": "3 Lu at 2.81 Å and 3 Ga at 3.06 Å"}, "lowest_mixture_of_other_formulas": [{"formula": "Lu2Se3", "space_group": "Fddd", "share_of_atoms": 0.625, "formation_energy_eV_per_atom": -2.095, "structure_is_from": "the Materials Project"}, {"formula": "GaSe", "space_group": "R3m", "share_of_atoms": 0.25, "formation_energy_eV_per_atom": -0.676, "structure_is_from": "the Materials Project"}, {"formula": "Ga", "share_of_atoms": 0.125}], "energy_above_that_mixture_meV_per_atom": 134}, "notes_on_the_results": {"notes": ["With a gap as narrow as this crystal's, r²SCAN+rVV10 can put the wrong valley lowest, as it does in Ge.", "Through its 6 Se, Lu shares edges with 6 Lu and 6 Ga, and corners with 6 Ga. Through its 6 Se, Ga shares edges with 6 Lu and 6 Ga, and corners with 6 Lu.", "The relaxed crystal is itself among the listed phases, one built by analogy with a form of TlLuSe₂.", "No moments survive from a start with parallel spins.", "The band gap is indirect, from the zone-boundary point k = (0, 0, 1.5) to the zone-boundary point k = (0, 0.5, 1). The least direct gap lies at the zone-boundary point k = (0, 0, 1.5). Here k is in the reciprocal axes of the conventional cell.", "At its size, the gap in r²SCAN+rVV10 is typically 20 to 40% too narrow, by our tests, and can be under half the real one."], "on_the_method": {"known_error": "On compounds with a large volume per atom in our tests, it missed measured formation enthalpies by 0.06 eV per atom and volumes by 1.7% on average. Its competing phases and elements may have used any of our builds. Put on one zero, their energies agreed within 0.13 meV per atom in nine of ten, but about one magnetic run in fifty ended in another state."}}, "run_times": {"relaxation_and_ground_state": ["The learned potential PET-MAD, first guess at the structure, which DFT may not use (4 atoms): 14 s on 4 vCPUs (Intel Xeon).", "r²SCAN+rVV10 single point (4 atoms, 108 k-points, spin-polarised): 7 s on 4 vCPUs (Intel Xeon).", "r²SCAN+rVV10 relaxation, 2 runs (4 atoms): 9 s (108 k-points, 6 steps) and 12 s (400 k-points, 4 steps) on 4 vCPUs (Intel Xeon).", "r²SCAN+rVV10 single point with band energies, 3 runs (4 atoms, 256 k-points): from 6 s (bands at 12 k-points) to 9 s (bands at 150 k-points) on 4 vCPUs (Intel Xeon), summing to 22 s.", "Together these used 4.3 vCPU-minutes."]}}